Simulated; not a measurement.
{"formula": "Cu2HgSiSe3S", "space_group": "Cm", "property": "point defect", "of": {"defect": "Se on S's site"}, "method": {"name": "r²SCAN supercell at one k-point, searched from several starting structures in PBEsol, corrected for its size, and set against HSE06's band edges", "program": "VASP 6.6.1, with our DFT code for the band edges and the permittivity, and pydefect 0.10.1 for the correction", "known_error": "This sort of defect wasn't checked systematically, but donors' levels deeper than 0.1 eV were 0.4 eV from measured ones on average, and anion vacancies' 0.6 eV; formation energies were 0.5 eV off for Schottky and Frenkel pairs, nearly all in halides, and a like calculation of neutral oxygen vacancies was 0.8 eV off."}, "notes": ["Charges from +2 to −2 were calculated, in a supercell of 48 atoms whose images lie 10.5 Å apart. There, at one mean-value k-point, away from Γ, VASP relaxed 15 defect structures with PBEsol, and then, with r²SCAN, the best at each charge that the defect held. A relaxation stops, often at its first step in the second functional, once it is predicted to gain under 4 meV more in the first or 8 meV in the second, and that gain is counted. One that runs out of steps may have up to 50 meV left. The size correction (after Kumagai and Oba) uses a static permittivity of 11.7 to 16.2 by axis, from our DFT code's perturbation theory with r²SCAN. That functional gives this crystal a direct gap of only 0.37 eV, so the permittivity is a rough one, from a coarse k-mesh that avoids the points of high symmetry.", "An electron that might trap itself beside it wasn't sought. Only the nearest neighbours are listed, so longer bonds may be left out.", "The remaining notes are on the crystal's structure and ground state.", "r²SCAN puts Cu's and Ag's filled d levels too high, so such a compound's gap is typically 0.6 to 1.1 eV too narrow, and can close."], "caution": "Some of these results are doubtful; see the notes after them.", "structure": {"cell": {"a": 8.026, "b": 8.051, "c": 6.669, "beta": 126.51}, "sites": [["Cu", "4b", 0, 0.2351, 0], ["Hg", "2a", 0.501, 0, 0.4883], ["Si", "2a", 1.0006, 0, 0.4774], ["Se", "2a", 0.6435, 0, 0.2122], ["Se", "4b", 0.1289, 0.2204, 0.7511], ["S", "2a", 0.0912, 0, 0.2314]], "relaxed_in": "r²SCAN", "starting_structure": "a calculated one from the Open Quantum Materials Database"}, "values": {"host_band_gap_eV": 1.08, "stable_charges": [0], "transition_levels": [], "formation_energy_with_fermi_level_at_valence_band_top_eV": {"0": -0.11}, "formation_energy_with_fermi_level_in_mid_gap_eV": -0.11, "growth_for_these_energies": {"favours_the_defect": "most", "chemical_potentials_from_elements_at_0_K_eV": {"Se": -0.52, "S": -0.88}, "in_equilibrium_with": ["the phases into which the crystal would decompose, in its place", "elemental Hg", "solid HgSe from the Materials Project", "solid Cu₅Si₂S₇ (structure by analogy)", "solid Hg₂SiSe₄ (structure by analogy)", "solid Cu₂HgSiSe₄ from the Materials Project"]}}, "ground_state": {"method": "r²SCAN", "program": "our DFT code", "energy_above_hull_meV_per_atom": 11, "magnetic_order": "none"}, "notes_on_the_results": {"notes": ["Its formation energy is below zero at every Fermi level, so either the crystal takes up this defect in bulk, or a competing phase that would limit it isn't listed.", "Aligned by the mean electrostatic potential, HSE06's valence-band top lies 0.57 eV below r²SCAN's, and its conduction-band bottom 0.13 eV above r²SCAN's, whose gap is 0.37 eV with the supercell's settings. These values leave out spin–orbit coupling, which narrows the ground state's gap by 0.02 eV. Unless it is said below, a deep level stays put while those edges move, so its depth changes by that edge's shift.", "The defect is neutral at every Fermi level, with no level in the gap.", "At a charge of 0, it has 1 Si at 2.30 Å, 2 Cu at 2.39 Å and 1 Hg at 2.68 Å, where S had 1 Si at 2.15 Å, 2 Cu at 2.27 Å and 1 Hg at 2.65 Å.", "These energies put the crystal 11 meV per atom above its competing phases of other formulas, which is within the functional's error, so it is taken as level with them, which narrows the chemical potentials' range or fixes them."]}, "run_times": {"this_property": ["Our DFT code, r²SCAN single point (8 atoms, 60 k-points): 10 s on 4 vCPUs (AMD EPYC).", "Our DFT code, HSE06 single point with band energies (8 atoms, 100 k-points, bands at 3 k-points): 93 s on 16 vCPUs (AMD EPYC).", "Our DFT code, r²SCAN single point with band energies (8 atoms, 5×5×5 k-mesh, bands at 4 k-points): 16 s on 4 vCPUs (AMD EPYC).", "Our DFT code, r²SCAN DFPT permittivity and Born charges with their ground state (8 atoms, 60 k-points): 2.7 min on 16 vCPUs (AMD EPYC).", "Our DFT code, r²SCAN DFPT Γ-point phonons with their ground state (8 atoms, 60 k-points): 16 min on 16 vCPUs (AMD EPYC).", "pydefect, finite-size charge corrections, 12 runs: 2 to 3 s each on 4 vCPUs, summing to 32 s.", "Its runs, timed or not, include those on the perfect crystal, and any on an element, but not those behind its hull of competing phases."]}}